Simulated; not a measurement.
{"formula": "Au5Ga2Sn2", "space_group": "C2/m", "property": "electric field gradients and quadrupole couplings", "method": {"name": "r²SCAN", "program": "dft", "known_error": "These runs use's own PAW data, which differ from the ground state's."}, "notes": ["The gradients are for atoms at rest. Vzz is the tensor's principal value of largest size. A coupling is the size of eQVzz/h, for the isotope's tabulated quadrupole moment Q (Stone, IAEA, INDC(NDS)-0833, 2021). A site's number counts its element's sites in the structure's order.", "Spin–orbit coupling is left out, which can move the gradients at and beside Au and Sn. In our tests it moved some heavy elements' by next to nothing, and Bi's in Bi₂Se₃ by over half."], "caution": "Some of these results are doubtful; see the notes after them.", "values": {"sites": {"Au1": {"Vzz_1e21_V_per_m2": 21.0, "asymmetry": 0.05, "Vzz_axis": "at 70° to its shortest bond (to Ga)", "isotope": "197Au", "quadrupole_coupling_size_MHz": 278, "highest_NQR_line_MHz": 139}, "Au2": {"Vzz_1e21_V_per_m2": 14.3, "asymmetry": 0.98, "isotope": "197Au", "quadrupole_coupling_size_MHz": 189, "highest_NQR_line_MHz": 108}, "Au3": {"Vzz_1e21_V_per_m2": -6.2, "asymmetry": 0.99, "isotope": "197Au", "quadrupole_coupling_size_MHz": 82.1, "highest_NQR_line_MHz": 47.3}, "Ga": {"Vzz_1e21_V_per_m2": -3.94, "asymmetry": 0.09, "isotope": "69Ga", "quadrupole_coupling_size_MHz": 16.3, "highest_NQR_line_MHz": 8.15}, "Sn": {"Vzz_1e21_V_per_m2": 6.02, "asymmetry": 0.72}}}, "structure": {"cell": {"a": 12.981, "b": 4.459, "c": 8.488, "beta": 127.53}, "sites": [["Au", "2a", 0, 0, 0], ["Au", "4i", 0.1146, 0, 0.6995], ["Au", "4i", 0.3568, 0, 0.7392], ["Ga", "4i", 0.1265, 0, 0.4026], ["Sn", "4i", 0.3706, 0, 0.0864]], "relaxed_in": "r²SCAN", "starting_structure": "a calculated one from the Alexandria database"}, "ground_state": {"method": "r²SCAN", "program": "dft", "energy_above_hull_meV_per_atom": 76, "magnetic_order": "none"}, "notes_on_the_results": {"notes": ["By Löwdin's projections in the DFT code, Au1's d orbitals hold 9.69 electrons, and dxy + dx²−y² − (dxz + dyz)/2 − dz² is −0.05, with z along the axis of Vzz; Au2's d orbitals hold 9.64 electrons, and dxy + dx²−y² − (dxz + dyz)/2 − dz² is −0.06, with z along the axis of Vzz; Au3's d orbitals hold 9.61 electrons, and dxy + dx²−y² − (dxz + dyz)/2 − dz² is 0.00, with z along the axis of Vzz. These counts move charge from anions to cations, so they compare only between sites with like neighbours, and to about 0.03 electron. A positive imbalance makes Vzz more positive, but uneven p orbitals, which aren't counted, often outweigh it.", "The gradient at Au1, Au2 and Au3 is less sure than the known error says. Those of linear gold(I) were 11 to 38% too small, and those of square-planar gold(III) up to 1.9 mm/s off, most of all where the measured one is near zero.", "At Ga and Sn, a coarser mesh of k-points may change the gradient by up to a quarter, or by 0.04 × 10²¹ V/m² where it is small.", "Where the asymmetry is near 1, Vzz's sign and axis say little.", "The remaining notes are on the crystal's structure and ground state.", "Another structure of this formula, one from Alexandria in space group C2/m too but with its atoms arranged differently, lies 54 meV per atom below the crystal."]}, "run_times": {"this_property": ["r²SCAN single point with electric field gradients (9 atoms, 2,160 k-points): 98 s on 16 vCPUs (Intel Xeon).", "r²SCAN single point with electric field gradients on a coarser k-mesh as a check (9 atoms, 1,080 k-points): 74 s on 4 vCPUs (Intel Xeon).", "r²SCAN single point (9 atoms, 480 k-points): 23 s on 16 vCPUs (Intel Xeon).", "Together these used 37 vCPU-minutes."]}}